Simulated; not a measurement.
{"series": "Loss of H from MH3(OEt) as a radical, in the gas", "what_changes": "the central atom, M", "about": "These values are gathered from the members' own records, and the series may have further members that aren't given here. A pair of members is compared in the methods that have both. The methods disagree on it if two put it in opposite orders, each by more than any stated margin, and it's otherwise too close to tell if one is within that margin. Signs are counted likewise. A percentage is null where the mean size is within the margin. Agreement between methods doesn't show that they're right.", "quantities": [{"quantity": "the reaction's enthalpy at 298 K, in kJ/mol", "methods_and_checks": ["Single points, in Gaussian bases, on PBE0-D3(BJ) structures, with shared vibrational and spin–orbit terms. CCSD(T) is in a triple-zeta basis, with MP2's correction to quadruple zeta. A member may never have been made. The check that follows covers only the members that are marked as within it. On 36 measured main-group bond enthalpies (nearly all to H, halogens or alkyls, and none of them to Ga or In), ωB97M-V is off by a mean of 10 kJ/mol (3.1%), and passes the marks that were set beforehand."], "members": [{"member": "SiH3(OEt)", "note": "It's within the check.", "ωB97M-V": 389.0, "PBE0-D3(BJ)": 365.9, "r²SCAN-D4": 367.2, "ωB97M(2)": 388.6, "CCSD(T)": 387.9}, {"member": "GeH3(OEt)", "note": "It's within the check.", "ωB97M-V": 343.4, "PBE0-D3(BJ)": 332.5, "r²SCAN-D4": 332.9, "ωB97M(2)": 349.6, "CCSD(T)": 352.4}, {"member": "SnH3(OEt)", "note": "It's within the check.", "ωB97M-V": 309.0, "PBE0-D3(BJ)": 296.2, "r²SCAN-D4": 294.6, "ωB97M(2)": 312.1, "CCSD(T)": 313.4}], "agreement": {"margin": 4.0, "all methods": {"on_each_member's_sign": {"agree": 3, "disagree": 0}, "on_each_pair's_order": {"agree": 3, "disagree": 0}}, "PBE0-D3(BJ) against ωB97M-V": {"on_each_member's_sign": {"agree": 3, "disagree": 0}, "on_each_pair's_order": {"agree": 3, "disagree": 0}, "mean_difference": -15.6, "mean_absolute_difference_as_percent_of_the_mean_size": 4.5, "mean_absolute_difference_in_changes_between_members_as_percent_of_their_mean_size": 15.3}, "r²SCAN-D4 against ωB97M-V": {"on_each_member's_sign": {"agree": 3, "disagree": 0}, "on_each_pair's_order": {"agree": 3, "disagree": 0}, "mean_difference": -15.6, "mean_absolute_difference_as_percent_of_the_mean_size": 4.5, "mean_absolute_difference_in_changes_between_members_as_percent_of_their_mean_size": 14.1}, "ωB97M(2) against ωB97M-V": {"on_each_member's_sign": {"agree": 3, "disagree": 0}, "on_each_pair's_order": {"agree": 3, "disagree": 0}, "mean_difference": 2.97, "mean_absolute_difference_as_percent_of_the_mean_size": 0.9, "mean_absolute_difference_in_changes_between_members_as_percent_of_their_mean_size": 8.3}, "CCSD(T) against ωB97M-V": {"on_each_member's_sign": {"agree": 3, "disagree": 0}, "on_each_pair's_order": {"agree": 3, "disagree": 0}, "mean_difference": 4.1, "mean_absolute_difference_as_percent_of_the_mean_size": 1.4, "mean_absolute_difference_in_changes_between_members_as_percent_of_their_mean_size": 12.6}}}, {"quantity": "the length of the bond that breaks, in Å", "methods_and_checks": ["Relaxed in PBE0-D3(BJ), in the DFT code. On 33 measured gas-phase bond lengths, PBE0-D3(BJ) is off by a mean of 0.009 Å (0.5%), and passes the marks that were set beforehand."], "members": [{"member": "SiH3(OEt)", "PBE0-D3(BJ)": 1.489}, {"member": "GeH3(OEt)", "PBE0-D3(BJ)": 1.533}, {"member": "SnH3(OEt)", "PBE0-D3(BJ)": 1.711}]}]}